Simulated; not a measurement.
{"title": "On chlorinated monoclinic HfO₂(-111), with 9.2 Cl per nm², one Hf atom takes 4 C₂H₅ in exchange for the surface's halide", "sort": "ligand exchange", "process": "A model of a step in thermal atomic layer etching. Materials and reagents are varied systematically, so this pair needn't be a known or workable etch.", "surface": "chlorinated monoclinic HfO₂(-111), with 9.2 Cl per nm². The reacting atom is one of the top Hf atoms, chosen for its bonds to Cl. As prepared it has 4 O and 3 Cl as neighbours, of which no Cl is terminal. But the starting surface here is a rebuilt form that a search found, 0.76 eV below the prepared one in r²SCAN+rVV10, in which the Hf atom has already come out onto the surface, 3.2 Å from its site, and has 5 Cl and 1 O as neighbours. Some O and Cl have also changed sites.", "notation": "Each energy is that of its equation's right side less the left, so it's negative where energy is released. What isn't in square brackets is a gas.", "series": [{"series": "On surfaces of HfO₂ that end in a halide, a metal atom takes 4 C₂H₅ in exchange for the surface's halide", "what_changes": "the face or the site", "here": "chlorinated monoclinic HfO₂(-111), with 9.2 Cl per nm²"}, {"series": "On chlorinated monoclinic HfO₂(-111), with 9.2 Cl per nm², one Hf atom takes 4 of an anionic ligand in exchange for the surface's halide", "what_changes": "the ligand", "here": "C₂H₅"}, {"series": "On chlorinated monoclinic HfO₂(-111), with 9.2 Cl per nm², one Hf atom takes one C₂H₅ after another", "what_changes": "their number", "here": 4}, {"series": "On chlorides, heavier halides and chlorinated surfaces, a metal atom takes as many C₂H₅ as its valence", "what_changes": "the surface", "here": "chlorinated monoclinic HfO₂(-111), with 9.2 Cl per nm²"}], "method": {"slab": "The slab was cut from the bulk crystal, with 3 trilayers, of which the lowest is held. Some of the top layer's O were each exchanged for two Cl, at places that were sought with the learned potential PET-MAD and ranked in r²SCAN+rVV10. Its back has the same ending, which is held too. For this record DFT relaxed all but the 42 held atoms of the slab's 120 (Hf₃₆O₆₀Cl₂₄), in a periodic cell of 11.87 by 12.09 Å at 114° (1.31 nm²) that is 30 Å high.", "dft": "Plane-wave PAW DFT in our DFT code, with a cutoff of 570 eV (around which the plane waves fade out), the Γ point alone, Gaussian smearing of 0.02 eV and a dipole correction. Each gas is one molecule in a box, at the same cutoff. Structures were converged on r²SCAN+rVV10's own forces, to 0.03 eV/Å unless a doubt says otherwise, by our optimiser, in which a learned potential only chooses the next point. Each energy is then a single point with a search for lower electronic states, magnetic ones included. The values in HSE06-D3(BJ), rev-vdW-DF2, RPBE and ωB97M-V are such single points on r²SCAN+rVV10's structures, and not those methods' own minima or saddles. RPBE has no dispersion term, so can put a state that dispersion binds, as it does a large adsorbed molecule, far too high.", "search": "Each changed surface was searched with the potential PET-MAD-S 1.6, learned from r²SCAN without spin, with D3(BJ) added, in 288 to 576 relaxations from random starts, short hot dynamics, ligands placed anew and hops of anions. Only forms in which every ligand is whole and bonded to the reacting atom, and no other metal atom has moved by over 1.6 Å, were counted. Those counts include a deeper search, from new starts and with more moves of anions, for the starting surface, the surface with 3 C₂H₅ on its Hf atom and 3 Cl fewer, the surface with 4 C₂H₅ on its Hf atom and 4 Cl fewer and the surface without its Hf atom and 4 Cl. The prepared surface stays the start unless DFT puts another form over 0.1 eV lower. The vacancy was also searched without the limit on moves, which gained 0.1 eV at most. More starts were then made from these states' forms and their relatives' (with other ligands, or more or fewer, on this slab or a like one), and most were first relaxed and ranked with a second learned potential. Such a start led DFT to the given form of [the starting surface], [the surface with 3 C₂H₅ on its Hf atom and 3 Cl fewer] and [the surface with 4 C₂H₅ on its Hf atom and 4 Cl fewer]. This record's counts and times leave out that ranking, and the starts that weren't kept. Molecules' shapes and spins were searched with the learned potential OrbMol-v2. DFT relaxed the lowest one or few of each, and its own lowest is given. A lower form may exist."}, "known_errors": ["This sort missed our check against the temperatures at which chlorosilanes and TiCl₄ begin to etch fluoride powders, which tests only an order. Over 17 cases, the energy of an atom's whole removal from one flat face in r²SCAN+rVV10 put 28 of 38 like pairs (74%) in the measured order, where the mark was 75% and chance gives 50%. Those cases rest on seven slabs, and no other ligand or sort of surface was tested.", "A search with twice the effort and another seed led DFT to a form of one of the changed surfaces over 0.1 eV lower in 11 of 46 repeated cases (by up to 1.33 eV). Those repeats were made without any deeper search. On halides, slabs with 1.5 to 2.1 times the atoms changed 12 cases' energies by 0.076 eV on average (2.1% of their mean size), and by at most 0.22. VASP, on the same structures and where it found the same total moments, changed 26 cases' energies by 0.035 eV on average (1.3% of their mean size), and by at most 0.18. A finer k-mesh changed 24 cases' energies by 0.007 eV on average (0.2% of their mean size), and by at most 0.08.", "With two or more ligands on the atom, one search alone can miss a far lower form. ", "Molecules and crystals passed our check of the changes between like cases, against measured or tabulated enthalpies, which include the vibrations that these energies lack. r²SCAN+rVV10's mean errors, with their shares of the enthalpies' mean size, were 0.17 eV (5%) for 19 sublimations of halides, 0.10 eV (9%) for 13 gaseous dimers and adducts, 0.31 eV (33%) for 9 gas reactions that each exchange two to four F for Cl (half of it from InF₃ alone) and 0.33 eV (35%) for 4 reactions that form gaseous acetylacetonates. In the first two groups its values mostly lie above the enthalpies. On r²SCAN+rVV10's structures the four shares were 4, 8, 50 and 52% in HSE06-D3(BJ); 11, 10, 39 and 46% in rev-vdW-DF2; 43, 42, 41 and 53% in RPBE; 4, 5, 35 and 24% in ωB97M-V.", "Energies are electronic ones, extrapolated to no smearing, with no zero-point, thermal or entropy terms and no spin–orbit coupling. They hold for this slab and coverage, and the slab's size wasn't varied for this case.", "These are differences between minima. No barrier was calculated, nor any decomposition of the ligands, and each gas is the one written molecule, though some would condense or form larger ones."], "doubts": ["Its Cl are crowded, as close as about 3 Å, so taking one off also releases strain."], "values": [{"quantity": "energy to take up the last ligand from its acid", "definition": "[the surface with 3 C₂H₅ on its Hf atom and 3 Cl fewer] + C₂H₆ → [the surface with 4 C₂H₅ on its Hf atom and 4 Cl fewer] + HCl", "eV": {"r²SCAN+rVV10": 2.49, "HSE06-D3(BJ)": 2.48, "rev-vdW-DF2": 2.4, "RPBE": 2.72, "ωB97M-V": 2.46}, "agreement": "The 4 methods with dispersion agree on the sign, and span 0.09 eV, or 4% of r²SCAN+rVV10's value. RPBE, without dispersion, has the same sign as r²SCAN+rVV10."}, {"quantity": "energy for the atom to leave with its ligands", "definition": "[the surface with 4 C₂H₅ on its Hf atom and 4 Cl fewer] → [the surface without its Hf atom and 4 Cl] + Hf(C₂H₅)₄", "eV": {"r²SCAN+rVV10": 2.32, "HSE06-D3(BJ)": 2.51, "rev-vdW-DF2": 1.86, "ωB97M-V": 2.57}}, {"quantity": "energy for the atom to leave as its plain halide", "definition": "[the starting surface] → [the surface without its Hf atom and 4 Cl] + HfCl₄", "eV": {"r²SCAN+rVV10": 2.27, "HSE06-D3(BJ)": 2.53, "rev-vdW-DF2": 1.85, "RPBE": 0.02, "ωB97M-V": 2.51}, "agreement": "The 4 methods with dispersion agree on the sign, and span 0.68 eV, or 30% of r²SCAN+rVV10's value."}, {"quantity": "energy of the whole removal from this site", "definition": "[the starting surface] + 4 C₂H₆ → [the surface without its Hf atom and 4 Cl] + Hf(C₂H₅)₄ + 4 HCl", "eV": {"r²SCAN+rVV10": 11.66, "HSE06-D3(BJ)": 11.71, "rev-vdW-DF2": 10.9, "RPBE": 9.26, "ωB97M-V": 11.7}, "agreement": "The 4 methods with dispersion agree on the sign, and span 0.81 eV, or 7% of r²SCAN+rVV10's value. RPBE, without dispersion, has the same sign as r²SCAN+rVV10."}], "notes": ["In the search for the surface with 4 C₂H₅ on its Hf atom and 4 Cl fewer, the learned potential met a form 0.57 eV below the given one, in which a ligand broke up or bonded to another atom than a metal's, and which DFT didn't calculate. That potential is unreliable where electrons pass to such a metal: it put a hydride on ZrF₄ 2.2 eV lower with its H moved to an F, which in r²SCAN+rVV10 is 2.7 eV higher.", "With 4 C₂H₅, a form with a ligand on a neighbouring atom may lie lower.", "With 4 C₂H₅, a ligand is mainly bonded to a neighbouring Hf atom.", "Around the vacancy, 1 of the surface's own O has changed site. That state's energy includes this, on which the methods can differ much."], "states": {"about": "All of these are r²SCAN+rVV10's, unless a key names another method. An atom's number is its place in the cell, and a bonded neighbour is any atom within about 1.3 times the sum of the covalent radii. A slab's gap and edges are those of the whole thin slab at its k-points, surface states and underside included, so they aren't the material's own. Where a molecule has no bound empty level, its LUMO is a state of its box. The dipole is the whole cell's, and is positive where its positive end is on top. Numbers differ from state to state. Positions are those of the reacting atom, its ligands and their bonded neighbours, or of the atoms around a vacancy, with the vacuum along +z.", "each": [{"state": "the starting surface", "formula": "Hf₃₆O₆₀Cl₂₄", "other_starts_relaxed_by_dft_lie_higher_by_eV": [0.72, 0.72, 0.75, 0.76], "bonded_neighbours_Å": {"Hf107": "O104 2.06, Cl109 2.29, Cl110 2.34, Cl120 2.50, Cl114 2.52, Cl116 2.86"}, "bonds_that_tie_it_to_the_surface_Å": {"Hf107": [2.06, 2.5, 2.52, 2.86]}, "bader_charges_e": {"Hf107": 2.5}, "gap_eV": {"r²SCAN+rVV10": 3.55, "HSE06-D3(BJ)": 4.51}, "band_edges_from_the_vacuum_eV": {"r²SCAN+rVV10": {"highest_filled": -7.9, "lowest_empty": -4.36}, "HSE06-D3(BJ)": {"highest_filled": -8.5, "lowest_empty": -4.0}}, "dipole_e_Å": -0.1, "positions_Å": "O104 6.71 9.08 15.71; Hf107 6.29 8.54 17.65; Cl109 7.94 8.76 19.23; Cl110 4.61 7.65 19.00; Cl114 7.03 6.25 16.92; Cl116 3.93 8.69 16.04; Cl120 5.54 10.93 17.63"}, {"state": "the surface with 3 C₂H₅ on its Hf atom and 3 Cl fewer", "formula": "Hf₃₆C₆H₁₅O₆₀Cl₂₁", "other_starts_relaxed_by_dft_lie_higher_by_eV": [0.66, 0.69, 0.75, 2.44, 2.67, 2.72, 2.84], "bonded_neighbours_Å": {"Hf107": "O104 2.11, C118 2.19, C132 2.21, C125 2.28, Cl112 2.62, Cl114 2.86"}, "bonds_that_tie_it_to_the_surface_Å": {"Hf107": [2.11, 2.62, 2.86]}, "ligands'_bonds_to_metal_atoms_Å": ["C₂H₅: C118–Hf107 2.19", "C₂H₅: C125–Hf101 2.75, C125–Hf107 2.28", "C₂H₅: C132–Hf107 2.21"], "rise_from_its_starting_place_Å": -0.01, "bader_charges_e": {"Hf107": 2.35, "C118": -0.48, "C125": -0.56, "C132": -0.46, "sum over the ligands": -1.57}, "gap_eV": {"r²SCAN+rVV10": 2.37, "HSE06-D3(BJ)": 3.31}, "dipole_e_Å": 0.33}, {"state": "the surface with 4 C₂H₅ on its Hf atom and 4 Cl fewer", "formula": "Hf₃₆C₈H₂₀O₆₀Cl₂₀", "other_starts_relaxed_by_dft_lie_higher_by_eV": [0.89, 1.15, 1.32, 2.89, 3.14, 3.49, 3.57], "bonded_neighbours_Å": {"Hf107": "O104 2.12, C117 2.20, C124 2.25, C131 2.25, C125 2.69, C138 2.77, H140 2.34, Cl113 2.79"}, "bonds_that_tie_it_to_the_surface_Å": {"Hf107": [2.12, 2.79]}, "ligands'_bonds_to_metal_atoms_Å": ["C₂H₅: C117–Hf107 2.20", "C₂H₅: C124–Hf101 2.71, C124–Hf107 2.25, C125–Hf107 2.69", "C₂H₅: C131–Hf107 2.25", "C₂H₅: C138–Hf89 2.34, C138–Hf107 2.77"], "rise_from_its_starting_place_Å": 0.02, "bader_charges_e": {"Hf107": 2.33, "C117": -0.48, "C124": -0.58, "C131": -0.45, "C138": -0.43, "sum over the ligands": -2.11}, "gap_eV": {"r²SCAN+rVV10": 2.54, "HSE06-D3(BJ)": 3.46}, "band_edges_from_the_vacuum_eV": {"r²SCAN+rVV10": {"highest_filled": -6.04, "lowest_empty": -3.5}, "HSE06-D3(BJ)": {"highest_filled": -6.61, "lowest_empty": -3.15}}, "dipole_e_Å": 0.51, "positions_Å": "Hf89 7.80 5.41 14.66; Hf101 5.32 10.68 14.98; O104 6.65 9.08 15.63; Hf107 6.17 8.74 17.67; Cl113 3.85 8.79 16.12; C117 7.75 8.82 19.20; C118 7.99 10.04 20.10; H119 7.51 7.95 19.83; H120 8.69 8.54 18.70; H121 7.10 10.30 20.67; H122 8.80 9.86 20.82; H123 8.28 10.92 19.52; C124 5.62 10.92 17.66; C125 4.76 10.67 18.91; H126 6.64 11.22 17.95; H127 5.21 11.81 17.18; H128 4.90 11.46 19.66; H129 3.71 10.61 18.65; H130 5.00 9.74 19.45; C131 4.73 7.41 18.77; C132 3.22 7.55 18.98; H133 5.22 7.49 19.76; H134 4.94 6.38 18.46; H135 2.93 8.56 19.28; H136 2.67 7.32 18.07; H137 2.85 6.87 19.75; C138 7.19 6.35 16.71; C139 7.35 5.45 17.93; H140 6.14 6.68 16.57; H141 7.88 7.21 16.78; H142 6.66 4.61 17.89; H143 7.19 5.95 18.89; H144 8.36 5.04 17.96"}, {"state": "C₂H₆", "formula": "C₂H₆", "bonded_neighbours_Å": {"H1": "C2 1.09"}, "bader_charges_e": {"H1": -0.02, "C2": 0.06}}, {"state": "HCl", "formula": "HCl", "bonded_neighbours_Å": {"H1": "Cl2 1.28"}, "bader_charges_e": {"H1": 0.29, "Cl2": -0.29}}, {"state": "the surface without its Hf atom and 4 Cl", "formula": "Hf₃₅O₆₀Cl₂₀", "other_starts_relaxed_by_dft_lie_higher_by_eV": [0.0, 0.34, 0.34, 0.5], "bonded_neighbours_Å": {"Cl115": "Hf94 2.48, Hf101 2.60", "O104": "Hf88 1.93, Hf101 1.98", "Hf101": "O104 1.98, O98 1.98, O77 2.00, O93 2.15, O87 2.29, Cl115 2.60", "Hf94": "O99 2.06, O85 2.11, O82 2.12, O93 2.16, O73 2.22, Cl115 2.48, Cl111 2.68", "Cl108": "Hf59 2.53, Hf89 2.55", "Cl109": "Hf95 2.54, Hf100 2.62", "Hf89": "O105 2.04, O80 2.05, O85 2.20, O83 2.25, O71 2.34, Cl114 2.38, Cl108 2.55", "Hf88": "O104 1.93, O84 2.08, O92 2.14, O79 2.20, O72 2.24, O87 2.26, Cl113 2.69"}, "gap_eV": {"r²SCAN+rVV10": 3.48, "HSE06-D3(BJ)": 4.45}, "dipole_e_Å": 0.34, "positions_Å": "Hf88 2.24 9.04 14.48; Hf89 7.80 5.41 14.71; Hf94 8.46 9.37 14.71; Hf101 5.12 10.62 14.81; O104 3.85 9.27 15.52; Cl108 5.81 6.82 13.96; Cl109 3.71 5.14 16.27; Cl115 6.57 9.03 16.29"}, {"state": "Hf(C₂H₅)₄", "formula": "HfC₈H₂₀", "bonded_neighbours_Å": {"Hf1": "C2 2.20, C16 2.20, C9 2.20, C23 2.20"}, "bader_charges_e": {"Hf1": 2.21, "C2": -0.47, "C9": -0.46, "C16": -0.47, "C23": -0.46}, "homo_lumo_gap_eV": {"r²SCAN+rVV10": 4.54, "HSE06-D3(BJ)": 5.45}, "positions_Å": "Hf1 8.77 9.56 8.52; C2 7.41 8.46 7.19; C3 7.08 7.02 7.62; H4 6.49 9.05 7.12; H5 7.85 8.46 6.18; H6 6.63 6.99 8.62; H7 6.38 6.53 6.95; H8 7.97 6.39 7.67; C9 9.99 8.08 9.60; C10 10.92 7.49 8.52; H11 9.34 7.30 10.01; H12 10.58 8.47 10.44; H13 11.67 8.21 8.19; H14 10.37 7.18 7.63; H15 11.46 6.60 8.87; C16 7.58 10.82 9.86; C17 7.37 12.27 9.39; H18 8.05 10.80 10.85; H19 6.60 10.33 9.99; H20 6.89 12.31 8.40; H21 8.32 12.80 9.30; H22 6.74 12.85 10.07; C23 10.14 10.88 7.40; C24 11.13 11.39 8.46; H25 9.58 11.72 6.98; H26 10.67 10.40 6.57; H27 10.62 11.81 9.34; H28 11.79 12.18 8.09; H29 11.78 10.59 8.83"}, {"state": "HfCl₄", "formula": "HfCl₄", "bonded_neighbours_Å": {"Hf1": "Cl5 2.30, Cl4 2.30, Cl2 2.30, Cl3 2.30"}, "bader_charges_e": {"Hf1": 2.39, "Cl5": -0.6}}]}, "run_times": ["r²SCAN+rVV10 relaxation in our DFT code, with the learned potential PET-MAD choosing the steps, 33 runs (115 to 144 atoms): 49 to 620 s each on 16 vCPUs (AMD EPYC, AMD EPYC 9755, Intel Xeon).", "r²SCAN+rVV10 single point in our DFT code, with a search for lower electronic states, 33 runs (115 to 144 atoms): 109 to 492 s each on 16 vCPUs (AMD EPYC, AMD EPYC 9755, Intel Xeon).", "search for low forms with the learned potential PET-MAD and D3(BJ), 10 runs (115 to 144 atoms): 1,152 to 4,690 s each on 16 vCPUs (AMD EPYC, Intel Xeon).", "search for low forms with the learned potential PET-MAD and D3(BJ), 3 runs (115 to 120 atoms): 1,703 to 2,134 s each on 32 vCPUs (AMD EPYC, Intel Xeon).", "rev-vdW-DF2 single point in our DFT code, with a search for lower electronic states, 5 runs (115 to 144 atoms): 59 to 193 s each on 16 vCPUs (AMD EPYC, AMD EPYC 9755).", "RPBE single point in our DFT code, with a search for lower electronic states, 5 runs (115 to 144 atoms): 42 to 155 s each on 16 vCPUs (AMD EPYC, AMD EPYC 9755).", "HSE06-D3(BJ) single point in our DFT code, with a search for lower electronic states, 3 runs (120 to 144 atoms): 22 to 28 s each on one H100.", "ωB97M-V single point in our DFT code, with a search for lower electronic states, 3 runs (120 to 144 atoms): 58 to 77 s each on one H100.", "search for a molecule's low forms with the learned potential OrbMol-v2, 4 runs (2 to 29 atoms): 9 to 86 s each on 8 vCPUs (AMD EPYC, Intel Xeon).", "r²SCAN+rVV10 relaxation of a molecule in our DFT code, with the learned potential OrbMol-v2 choosing the steps, 4 runs (2 to 29 atoms): 13 to 72 s each on 16 vCPUs (AMD EPYC).", "r²SCAN+rVV10 single point of a molecule in our DFT code, with a search for lower electronic states, 3 runs (2 to 8 atoms): 37 to 41 s each on 8 vCPUs (AMD EPYC).", "rev-vdW-DF2 single point of a molecule in our DFT code, with a search for lower electronic states, 3 runs (2 to 8 atoms): 21 to 23 s each on 8 vCPUs (AMD EPYC).", "RPBE single point of a molecule in our DFT code, with a search for lower electronic states, 3 runs (2 to 8 atoms): 9 to 12 s each on 8 vCPUs (AMD EPYC).", "HSE06-D3(BJ) single point of a molecule in our DFT code, with a search for lower electronic states, 2 runs (2 to 8 atoms): 17 to 24 s each on 8 vCPUs (AMD EPYC).", "ωB97M-V single point of a molecule in our DFT code, with a search for lower electronic states, 2 runs (2 to 8 atoms): 60 to 65 s each on 8 vCPUs (AMD EPYC).", "HSE06-D3(BJ) single point in our DFT code, with a search for lower electronic states (115 atoms): 23 s on one H200.", "ωB97M-V single point in our DFT code, with a search for lower electronic states (115 atoms): 60 s on one H200.", "r²SCAN+rVV10 single point of a molecule in our DFT code, with a search for lower electronic states (29 atoms): 72 s on 16 vCPUs (AMD EPYC).", "rev-vdW-DF2 single point of a molecule in our DFT code, with a search for lower electronic states (29 atoms): 36 s on 16 vCPUs (AMD EPYC).", "RPBE single point of a molecule in our DFT code, with a search for lower electronic states (29 atoms): 25 s on 16 vCPUs (AMD EPYC).", "HSE06-D3(BJ) single point of a molecule in our DFT code, with a search for lower electronic states (29 atoms): 9 s on one H200.", "ωB97M-V single point of a molecule in our DFT code, with a search for lower electronic states, 2 runs (5 to 29 atoms): 16 to 26 s each on one H200.", "HSE06-D3(BJ) single point of a molecule in our DFT code, with a search for lower electronic states (5 atoms): 12 s on one H100.", "HSE06-D3(BJ) single point in our DFT code, with a search for lower electronic states (115 atoms): 547 s on 16 vCPUs (AMD EPYC).", "ωB97M-V single point in our DFT code, with a search for lower electronic states (115 atoms): 2,744 s on 16 vCPUs (AMD EPYC)."]}